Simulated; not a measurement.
{"formula": "SrAu2Ga2Sn", "space_group": "P-3m1", "property": "orbital make-up of the electronic states", "method": {"name": "r²SCAN, with Löwdin's projections of the states", "program": "our DFT code", "known_error": "In our tests on 61 crystals, our DFT code and VASP agreed within 0.05 eV on a centre and 1 point on a share nine times in ten, but another choice of orbitals often changes a share by 10 to 60% of itself, and typically moves a centre by 0.1 eV, or by 0.3 for an early metal's d and 0.7 for a metal's p."}, "notes": ["Our DFT code projects the states on free atoms' orbitals, made orthogonal by Löwdin's method, and our own script averages over energy, so counts and shares are approximate.", "A shell's centre is the mean energy of the middle 80% of its filled states, over all its element's atoms, and its marks are the means around their 10% and 90% points. Its count includes its share of the bonds, so a formally empty shell has one too.", "Energies are from the Fermi level, and states are counted down to −12 eV, or −17 for Ga 4s, Ga 4p, Sn 5s and Sn 5p. A shell may have gaps between its marks, so its centre is a mean and needn't be a level. Weight in a distant band can pull a mark far out, and the centre too.", "Densities of states are of both spins, and are converged to about 5%, except beside narrow peaks and in dips. Those at the Fermi level are averaged over about 0.1 eV, so beside a steep edge they take in its tail.", "The rest of the states lies in shells that aren't named, such as most elements' outer s, or in no orbital, as between the atoms. Most metals' empty p shells aren't projected on, so their neighbours' counts and shares take in part of that weight.", "The empty d shell of Sr is projected on for the shares, and not for the counts.", "The d shell of Sr is wide enough to take in part of the neighbours' states, so its weight at the Fermi level can be too high.", "These states are calculated without spin–orbit coupling, which would split Au 5d and Sn 5p.", "The remaining notes are on the crystal's structure and ground state.", "r²SCAN puts grey tin, the reference for Sn, about 0.1 eV per atom too far below white tin, the metal (against the real difference in Mehl et al., arXiv:2010.07168). So a metal's formation energy can be about 0.1 eV too high for each Sn atom, as our fit to measured intermetallics also finds, with a wide scatter. That changes its energy above the hull only where elemental Sn is a competing phase."], "structure": {"cell": {"a": 4.5, "c": 7.745}, "sites": [["Sr", "1a", 0, 0, 0], ["Au", "2d", "1/3", "2/3", 0.2911], ["Ga", "2d", "1/3", "2/3", 0.7346], ["Sn", "1b", 0, 0, 0.5]], "relaxed_in": "r²SCAN", "starting_structure": "a calculated one from the Alexandria database"}, "values": {"filled_shells": {"Au 5d": {"electrons_per_atom": 9.6, "centre_eV": -5.01, "lower_mark_eV": -6.1, "upper_mark_eV": -3.8}, "Ga 4s": {"electrons_per_atom": 1.5, "centre_eV": -6.13, "lower_mark_eV": -9.0, "upper_mark_eV": -1.5}, "Ga 4p": {"electrons_per_atom": 2.3, "centre_eV": -3.16, "lower_mark_eV": -7.3, "upper_mark_eV": -0.5}, "Sn 5s": {"electrons_per_atom": 1.5, "centre_eV": -6.85, "lower_mark_eV": -10.1, "upper_mark_eV": -1.6}, "Sn 5p": {"electrons_per_atom": 2.6, "centre_eV": -3.6, "lower_mark_eV": -8.0, "upper_mark_eV": -0.6}}, "states_at_the_fermi_level_per_eV_per_atom": 0.37, "mean_states_per_eV_per_atom_in_ranges_from_the_fermi_level": {"−1.5 to 0 eV": 0.4, "−0.3 to 0 eV": 0.41, "0 to 0.3 eV": 0.34, "0 to 1.5 eV": 0.42}, "shares_at_the_fermi_level_percent": {"Ga 4p": 37, "Sn 5p": 17, "Sr 4d": 16, "Au 5d": 9, "Ga 4s": 6, "Sn 5s": 6, "the rest": 9}, "states_at_the_fermi_level_per_eV_per_atom_of_its_element": {"Sr 4d": 0.36, "Au 5d": 0.095, "Ga 4s": 0.068, "Ga 4p": 0.41, "Sn 5s": 0.12, "Sn 5p": 0.38}}, "ground_state": {"method": "r²SCAN", "program": "our DFT code", "energy_above_hull_meV_per_atom": 112, "magnetic_order": "none"}, "notes_on_the_results": {"notes": ["Within 1.5 eV of the Fermi level the density of states, per eV and atom and averaged over about 0.1 eV, is highest (0.54) at +1.05 eV. It stays above half of that from −2.03 to +1.48 eV, which reaches beyond those 1.5 eV. Within 1.5 eV of the Fermi level it is lowest (0.25) at the upper end of that range."]}, "run_times": {"this_property": ["Our DFT code, r²SCAN single point with density of states, 2 runs (6 atoms, 405 k-points, 2,601-point k-mesh for the density of states): 8 to 10 s each on 16 vCPUs.", "Of these, the runs added for the analysis of the shells (methods run: r²SCAN) used 2.1 vCPU-minutes.", "Of these, the runs added for the analysis of the Fermi level (methods run: r²SCAN) used 2.7 vCPU-minutes.", "A calculation may also rest on runs that weren't added for it."]}}